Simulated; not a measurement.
{"material": "La₀.₅Y₀.₅Al₀.₅Sc₀.₅O₃/Ba₀.₅Ca₀.₅Sn₀.₂₅Ge₀.₇₅O₃ on La₀.₅Y₀.₅Al₀.₅Sc₀.₅O₃(001)", "family": "junctions of perovskite oxides", "design": {"substrate": "La0.5Y0.5Al0.5Sc0.5O3", "face": "001", "first": "La0.5Y0.5Al0.5Sc0.5O3", "second": "Ba0.5Ca0.5Sn0.25Ge0.75O3"}, "junction": "La₀.₅Y₀.₅Al₀.₅Sc₀.₅O₃/Ba₀.₅Ca₀.₅Sn₀.₂₅Ge₀.₇₅O₃ on La₀.₅Y₀.₅Al₀.₅Sc₀.₅O₃(001)", "structure": "perovskite", "substrate": "La₀.₅Y₀.₅Al₀.₅Sc₀.₅O₃", "face": "(001)", "method": {"program": "dft", "version": "0.2.0 for most permittivities and relaxations of superlattices", "settings": "PAW at 520 eV. Each layer is relaxed in r²SCAN as a strained bulk crystal. Its band edges are those of a dielectric-dependent hybrid, which is PBE0 with its share of exact exchange set once to the inverse of the layer's electronic permittivity in r²SCAN. r²SCAN adds the shifts from a finer k-mesh and from spin–orbit coupling. The potentials at the atoms of an r²SCAN superlattice line up the two layers, whose middles are held while the interfaces relax, and the barriers are the mean of its two interfaces'."}, "check_against_measurements": {"summary": "The barrier for holes was compared with five measured junctions (Schafranek et al., 2011; Treske et al., 2015; Baniecki et al., 2017; Kim et al., 2019; Hoffmann et al., 2026), which are too few for a verdict. Two of the five are photoemission values that their authors think 0.3 and 0.4 eV too small, and two more junctions were left out since laboratories disagree. Its mean error was 0.58 eV in a value, more than the measured values' mean size of 0.34 eV, and 0.43 eV in a change between two junctions, which beats predicting no change (0.73 eV) only through one of the five. Two barriers calculated as 1.1 eV were measured as 0.16 and 0.30 eV, and one calculated as −0.54 eV as 0.15 eV. HSE06, which hadn't been chosen beforehand, did better on the same five, with 0.37 eV in a value and 0.16 eV in a change. The barrier for electrons did worse than predicting no change, with a mean error of 1.2 eV on six junctions, whose values were derived from valence offsets and gaps, or from tunnelling fits that their authors call underestimates (Kim et al., 2017 and 2019; Cho et al., 2021). Alloys and the gaps are unchecked.", "properties": {"barrier for holes": {"bar": "missed, with too few cases, an error in a change of 0.43 eV, against a bar of 0.35 and 0.73 for predicting no change, and an error in a value of 0.58 eV, against a bar of 0.17", "least_change_taken_as_resolved": "0.75 eV"}}, "failed": {"barrier for electrons": "an error in a change of 0.83 eV, against a bar of 0.13 and 0.27 for predicting no change"}}, "warnings": "An alloy is one small ordered cell, the interfaces are undoped, and the atoms don't vibrate. Whether a layer could be grown, or would relax its strain, separate or take another structure, is untested. Each bulk layer keeps a centre of inversion, so a ferroelectric is calculated unpolarised. The superlattice's free planes can polarise. In five junctions with a titanate, barring their moves in the plane changed the r²SCAN line-up by up to 0.05 eV. Relaxed in the DFT code's r²SCAN, eleven alloys' lattice constants lay from 0.1% below to 0.8% above the interpolated ones, so an alloy's strains can be out by that much. Two B cations in equal amounts are in rock-salt order, whose gap may be far from a random alloy's. The layers share an AO plane at one interface and a BO₂ plane at the other, and the barriers are the mean of the two. Those planes leave no charge even where the cations' valences differ, so any electron gas is left out.", "definitions": "The barrier for electrons is the second layer's conduction edge less the first's, and that for holes is the first's valence edge less the second's. Of the four methods, the last is the result, and the only one that the check against measurements speaks of. The substrate only sets the lattice in the plane. Strain is positive under tension, against a lattice that in an alloy is interpolated linearly between calculated ones.", "barriers_from_the_first_layer_into_the_second_eV": {"r²SCAN": {"electrons": -3.538, "holes": 0.319}, "HSE06": {"electrons": -3.973, "holes": 0.399}, "dielectric-dependent hybrid": {"electrons": -4.02, "holes": 0.363}, "that hybrid with spin–orbit coupling": {"electrons": -4.023, "holes": 0.372}}, "calculated_alignment": "staggered (type II)", "layers": [{"material": "La₀.₅Y₀.₅Al₀.₅Sc₀.₅O₃", "is_an_ordered_model_of_an_alloy": true, "strains_along_the_cell_vectors_in_the_plane_percent": [0.0, 0.0], "principal_strains_in_the_plane_percent": [0.0, 0.0], "strain_along_the_growth_percent": 0.41, "mean_bonds_A": {"Al–O": 1.923, "Sc–O": 2.085}, "mean_B_O_B_angles_degrees": {"in the plane": 151.4, "across the plane": 150.1}, "electronic_permittivity_r2scan": 4.33, "share_of_exact_exchange": 0.231, "orbitals_of_the_edges_r2scan": {"valence": {"O 2p": 0.96, "La 5p": 0.015, "La 5d": 0.01, "Y 4d": 0.009}, "conduction": {"O 2s": 0.018, "O 2p": 0.047, "Al 3p": 0.01, "Sc 3d": 0.425, "La 5d": 0.132, "La 4f": 0.231, "Y 4d": 0.135}}, "gap_eV": {"r²SCAN": 4.879, "HSE06": 6.182, "dielectric-dependent hybrid": 6.747, "that hybrid with spin–orbit coupling": 6.74}, "structure_before_relaxing_A": {"symbols": ["O", "O", "O", "O", "O", "O", "O", "O", "O", "O", "O", "O", "Al", "Sc", "Sc", "Al", "La", "Y", "La", "Y"], "cell": [[5.477, 0.0, 0.0], [0.0, 5.477, 0.0], [0.0, 0.0, 7.746]], "positions": [[1.232325, 1.506175, -0.193641], [3.970825, 1.232325, 0.193641], [1.506175, 4.244675, -0.193641], [4.244675, 3.970825, 0.193641], [0.273862, 0.0, 1.9365], [2.464638, 2.7385, 1.9365], [1.232325, 1.506175, 4.066641], [3.970825, 1.232325, 3.679359], [1.506175, 4.244675, 4.066641], [4.244675, 3.970825, 3.679359], [-0.273862, 0.0, 5.8095], [3.012362, 2.7385, 5.8095], [0.0, 0.0, 0.0], [2.7385, 2.7385, 0.0], [0.0, 0.0, 3.873], [2.7385, 2.7385, 3.873], [2.7385, 0.0, 1.9365], [0.0, 2.7385, 1.9365], [2.7385, 0.0, 5.8095], [0.0, 2.7385, 5.8095]]}, "structure_after_relaxing_A": {"symbols": ["O", "O", "O", "O", "O", "O", "O", "O", "O", "O", "O", "O", "Al", "Sc", "Sc", "Al", "La", "Y", "La", "Y"], "cell": [[5.477, 0.0, 0.0], [0.0, 5.477, 0.0], [0.064978, -0.034606, 7.777595]], "positions": [[1.107458, 1.551371, 7.374778], [3.962748, 1.100175, 0.315905], [1.579229, 4.342219, 7.461689], [4.43452, 3.891022, 0.402816], [0.435067, 0.209756, 1.858477], [2.193718, 2.772701, 2.027846], [1.234996, 1.64174, 4.318019], [3.873972, 1.209276, 3.547541], [1.668006, 4.233118, 4.230054], [4.306982, 3.800653, 3.459575], [5.106911, -0.244362, 5.919118], [3.34826, 2.669692, 5.749749], [-0.0, 0.0, 0.0], [2.7385, 2.7385, -0.0], [0.032489, -0.017303, 3.888797], [2.770989, 2.721197, 3.888797], [2.796899, -0.205103, 1.95123], [-0.052016, 2.478416, 1.920449], [2.745078, 0.170497, 5.826365], [0.116994, 2.963977, 5.857145]]}}, {"material": "Ba₀.₅Ca₀.₅Sn₀.₂₅Ge₀.₇₅O₃", "is_an_ordered_model_of_an_alloy": true, "strains_along_the_cell_vectors_in_the_plane_percent": [-0.13, -0.13], "principal_strains_in_the_plane_percent": [-0.13, -0.13], "strain_along_the_growth_percent": 0.49, "mean_bonds_A": {"Sn–O": 2.041, "Ge–O": 1.921}, "mean_B_O_B_angles_degrees": {"in the plane": 168.9, "across the plane": 168.0}, "electronic_permittivity_r2scan": 4.42, "share_of_exact_exchange": 0.226, "orbitals_of_the_edges_r2scan": {"valence": {"O 2p": 0.998}, "conduction": {"O 2s": 0.202, "O 2p": 0.23, "Sn 5s": 0.155, "Ge 4s": 0.393, "Ba 6s": 0.009, "Ca 4s": 0.007}}, "gap_eV": {"r²SCAN": 1.661, "HSE06": 2.608, "dielectric-dependent hybrid": 3.089, "that hybrid with spin–orbit coupling": 3.089}, "structure_before_relaxing_A": {"symbols": ["O", "O", "O", "O", "O", "O", "O", "O", "O", "O", "O", "O", "Sn", "Ge", "Ge", "Ge", "Ba", "Ca", "Ba", "Ca"], "cell": [[5.477, 0.0, 0.0], [0.0, 5.477, 0.0], [0.0, 0.0, 7.760945]], "positions": [[1.232325, 1.506175, -0.194037], [3.970825, 1.232325, 0.194037], [1.506175, 4.244675, -0.194037], [4.244675, 3.970825, 0.194037], [0.273831, 0.0, 1.940236], [2.464669, 2.7385, 1.940236], [1.232325, 1.506175, 4.07451], [3.970825, 1.232325, 3.686435], [1.506175, 4.244675, 4.07451], [4.244675, 3.970825, 3.686435], [-0.273831, 0.0, 5.820709], [3.012331, 2.7385, 5.820709], [0.0, 0.0, 0.0], [2.7385, 2.7385, 0.0], [0.0, 0.0, 3.880473], [2.7385, 2.7385, 3.880473], [2.7385, 0.0, 1.940236], [0.0, 2.7385, 1.940236], [2.7385, 0.0, 5.820709], [0.0, 2.7385, 5.820709]]}, "structure_after_relaxing_A": {"symbols": ["O", "O", "O", "O", "O", "O", "O", "O", "O", "O", "O", "O", "Sn", "Ge", "Ge", "Ge", "Ba", "Ca", "Ba", "Ca"], "cell": [[5.477, 0.0, 0.0], [0.0, 5.477, 0.0], [-0.022316, 0.005102, 7.793202]], "positions": [[1.221164, 1.612407, 7.601378], [3.936561, 1.32038, 0.016696], [1.518123, 4.161722, 7.776505], [4.23352, 3.869695, 0.191824], [0.076014, 0.176402, 2.044573], [2.532036, 2.661225, 1.997557], [1.297803, 1.432238, 4.061403], [4.15791, 1.433262, 3.890742], [1.296774, 4.04884, 3.90246], [4.156881, 4.049864, 3.731799], [5.37867, -0.1713, 5.748629], [2.922648, 2.820877, 5.795645], [-0.0, 0.0, -0.0], [2.7385, 2.7385, 0.0], [-0.011158, 0.002551, 3.896601], [2.727342, 2.741051, 3.896601], [2.745508, -0.015088, 2.0014], [0.04078, 2.700397, 2.083857], [2.709176, 0.02019, 5.791802], [-0.063096, 2.781705, 5.709345]]}}], "superlattice": {"thicknesses_A": {"Ba₀.₅Ca₀.₅Sn₀.₂₅Ge₀.₇₅O₃": 21.4, "La₀.₅Y₀.₅Al₀.₅Sc₀.₅O₃": 25.3}, "atoms_held": [1, 3, 6, 8, 11, 14, 17, 20, 23, 26, 29, 31, 34, 36, 39, 42, 45, 48, 51, 53, 56, 59, 63, 66, 70, 73, 76, 79, 82, 85, 89, 92, 95, 98, 102, 105, 108, 111, 115, 118], "structure_before_relaxing_A": {"symbols": ["O", "O", "O", "O", "O", "O", "O", "O", "O", "O", "O", "O", "O", "O", "O", "O", "O", "O", "O", "O", "O", "O", "O", "O", "O", "O", "O", "O", "O", "O", "O", "O", "O", "Sn", "Sn", "Sn", "Ge", "Ge", "Ge", "Ge", "Ge", "Ge", "Ge", "Ge", "Ba", "Ba", "Ba", "Ca", "Ca", "Ca", "Ba", "Ba", "Ca", "Ca", "Ca", "O", "O", "O", "O", "O", "O", "O", "O", "O", "O", "O", "O", "O", "O", "O", "O", "O", "O", "O", "O", "O", "O", "O", "O", "O", "O", "O", "O", "O", "O", "O", "O", "O", "O", "O", "O", "O", "O", "O", "Al", "Al", "Al", "Sc", "Sc", "Sc", "Sc", "Sc", "Sc", "Sc", "Al", "Al", "Al", "La", "La", "La", "Y", "Y", "Y", "La", "La", "La", "La", "Y", "Y", "Y"], "cell": [[5.477, 0.0, 0.0], [0.0, 5.477, 0.0], [0.149809, -0.098439, 46.708489]], "positions": [[1.39329, 1.508866, 46.516665], [1.221164, 1.612407, 7.601378], [1.198848, 1.617509, 15.39458], [3.914245, 1.325482, 7.809898], [3.891929, 1.330584, 15.6031], [1.690249, 4.058181, 46.691792], [1.518123, 4.161722, 7.776505], [1.495807, 4.166824, 15.569707], [4.211204, 3.874797, 7.985026], [4.188888, 3.879899, 15.778228], [0.076014, 0.176402, 2.044573], [0.053698, 0.181504, 9.837775], [5.508382, 0.186606, 17.630977], [2.532036, 2.661225, 1.997557], [2.50972, 2.666327, 9.790759], [2.487404, 2.671429, 17.583961], [1.297803, 1.432238, 4.061403], [1.275487, 1.43734, 11.854605], [1.253171, 1.442442, 19.647807], [4.15791, 1.433262, 3.890742], [4.135594, 1.438364, 11.683944], [4.113278, 1.443466, 19.477146], [1.296774, 4.04884, 3.90246], [1.274458, 4.053942, 11.695662], [1.252142, 4.059044, 19.488864], [4.156881, 4.049864, 3.731799], [4.134565, 4.054966, 11.525001], [4.112249, 4.060068, 19.318203], [5.37867, 5.3057, 5.748629], [5.356354, 5.310802, 13.541831], [2.922648, 2.820877, 5.795645], [2.900332, 2.825979, 13.588847], [2.878016, 2.831081, 21.382049], [0.0, 0.0, 0.0], [5.454684, 0.005102, 7.793202], [5.432368, 0.010204, 15.586404], [2.716184, 2.743602, 7.793202], [2.693868, 2.748704, 15.586404], [5.465842, 0.002551, 3.896601], [5.443526, 0.007653, 11.689803], [5.42121, 0.012755, 19.483005], [2.727342, 2.741051, 3.896601], [2.705026, 2.746153, 11.689803], [2.68271, 2.751255, 19.483005], [2.745508, 5.461912, 2.0014], [2.723192, -0.009986, 9.794602], [2.700876, -0.004884, 17.587804], [0.04078, 2.700397, 2.083857], [5.495464, 2.705499, 9.877059], [5.473148, 2.710601, 17.670261], [2.709176, 0.02019, 5.791802], [2.68686, 0.025292, 13.585004], [5.413904, 2.781705, 5.709345], [5.391588, 2.786807, 13.502547], [5.369272, 2.791909, 21.295749], [0.997356, 1.591356, 22.972888], [1.062334, 1.55675, 30.750482], [1.127312, 1.522144, 38.528077], [3.917624, 1.105554, 23.69161], [3.982602, 1.070948, 31.469205], [4.04758, 1.036342, 39.2468], [3.962748, 1.100175, 0.315905], [1.469127, 4.382204, 23.059798], [1.534105, 4.347598, 30.837394], [1.599083, 4.312992, 38.614988], [4.389396, 3.896401, 23.77852], [4.454374, 3.861795, 31.556116], [4.519352, 3.827189, 39.33371], [4.43452, 3.891022, 0.402816], [0.389943, 0.215135, 25.234182], [0.454921, 0.180529, 33.011777], [0.519899, 0.145923, 40.789372], [2.148594, 2.77808, 25.403551], [2.213572, 2.743474, 33.181146], [2.27855, 2.708868, 40.95874], [1.189872, 1.647119, 27.693724], [1.25485, 1.612513, 35.471318], [1.319828, 1.577907, 43.248914], [3.828848, 1.214655, 26.923246], [3.893826, 1.180049, 34.70084], [3.958804, 1.145443, 42.478436], [1.622882, 4.238497, 27.605759], [1.68786, 4.203891, 35.383354], [1.752838, 4.169285, 43.160948], [4.261858, 3.806032, 26.83528], [4.326836, 3.771426, 34.612875], [4.391814, 3.73682, 42.39047], [4.996809, 5.272623, 21.517228], [5.061787, 5.238017, 29.294823], [5.126765, 5.203411, 37.072418], [5.191743, 5.168805, 44.850012], [3.303136, 2.675071, 29.125454], [3.368114, 2.640465, 36.903048], [3.433092, 2.605859, 44.680644], [5.431876, 0.005379, 23.375704], [5.496854, -0.029227, 31.1533], [5.561832, -0.063833, 38.930894], [2.693376, 2.743879, 23.375704], [2.758354, 2.709273, 31.1533], [2.823332, 2.674667, 38.930894], [2.7385, 2.7385, 0.0], [5.464365, -0.011924, 27.264502], [5.529343, -0.04653, 35.042096], [5.594321, -0.081136, 42.819692], [2.725865, 2.726576, 27.264502], [2.790843, 2.69197, 35.042096], [2.855821, 2.657364, 42.819692], [2.751775, 5.277276, 25.326934], [2.816753, 5.24267, 33.10453], [2.881731, 5.208064, 40.882124], [5.37986, 2.483795, 25.296154], [5.444838, 2.449189, 33.073748], [5.509816, 2.414583, 40.851344], [2.634976, 0.210482, 21.424475], [2.699954, 0.175876, 29.20207], [2.764932, 0.14127, 36.979664], [2.82991, 0.106664, 44.75726], [5.54887, 2.969356, 29.23285], [0.136848, 2.93475, 37.010444], [0.201826, 2.900144, 44.78804]]}, "structure_after_relaxing_A": {"symbols": ["O", "O", "O", "O", "O", "O", "O", "O", "O", "O", "O", "O", "O", "O", "O", "O", "O", "O", "O", "O", "O", "O", "O", "O", "O", "O", "O", "O", "O", "O", "O", "O", "O", "Sn", "Sn", "Sn", "Ge", "Ge", "Ge", "Ge", "Ge", "Ge", "Ge", "Ge", "Ba", "Ba", "Ba", "Ca", "Ca", "Ca", "Ba", "Ba", "Ca", "Ca", "Ca", "O", "O", "O", "O", "O", "O", "O", "O", "O", "O", "O", "O", "O", "O", "O", "O", "O", "O", "O", "O", "O", "O", "O", "O", "O", "O", "O", "O", "O", "O", "O", "O", "O", "O", "O", "O", "O", "O", "O", "Al", "Al", "Al", "Sc", "Sc", "Sc", "Sc", "Sc", "Sc", "Sc", "Al", "Al", "Al", "La", "La", "La", "Y", "Y", "Y", "La", "La", "La", "La", "Y", "Y", "Y"], "cell": [[5.477, 0.0, 0.0], [0.0, 5.477, 0.0], [0.149809, -0.098439, 46.708489]], "positions": [[1.253453, 1.512057, 46.231167], [1.221164, 1.612407, 7.601378], [1.194992, 1.605882, 15.37985], [3.914245, 1.325482, 7.809898], [3.892671, 1.342217, 15.641546], [1.787225, 4.259053, 46.363089], [1.518123, 4.161722, 7.776505], [1.476145, 4.14825, 15.54155], [4.211204, 3.874797, 7.985026], [4.164627, 3.880282, 15.795144], [0.123605, 0.241826, 2.093919], [0.053698, 0.181504, 9.837775], [5.554348, 0.18349, 17.647524], [2.477659, 2.666337, 2.118093], [2.50972, 2.666327, 9.790759], [2.388673, 2.677238, 17.616213], [1.263562, 1.445014, 4.168148], [1.275487, 1.43734, 11.854605], [1.250623, 1.42114, 19.778974], [4.130131, 1.425136, 3.930841], [4.135594, 1.438364, 11.683944], [4.030456, 1.334408, 19.432811], [1.274893, 4.06453, 3.982001], [1.274458, 4.053942, 11.695662], [1.373428, 4.167726, 19.67841], [4.150962, 4.060393, 3.779027], [4.134565, 4.054966, 11.525001], [4.191068, 3.988915, 19.216379], [5.35185, 5.299399, 5.784677], [5.356354, 5.310802, 13.541831], [2.93072, 2.82668, 5.830453], [2.900332, 2.825979, 13.588847], [2.991238, 2.819827, 21.290187], [-0.007035, -0.011244, 0.025645], [5.454684, 0.005102, 7.793202], [5.427086, 0.000715, 15.602015], [2.716184, 2.743602, 7.793202], [2.676498, 2.744598, 15.569678], [5.45965, 0.013993, 3.943803], [5.443526, 0.007653, 11.689803], [5.398642, -0.000822, 19.541421], [2.69292, 2.735811, 3.956025], [2.705026, 2.746153, 11.689803], [2.724136, 2.758435, 19.476963], [2.74601, 5.433309, 2.057253], [2.723192, -0.009986, 9.794602], [2.692415, -0.024104, 17.595668], [0.018388, 2.695426, 2.291862], [5.495464, 2.705499, 9.877059], [5.442657, 2.660391, 17.632498], [2.703788, 0.019339, 5.818812], [2.68686, 0.025292, 13.585004], [5.392487, 2.796088, 5.783214], [5.391588, 2.786807, 13.502547], [5.42392, 2.860401, 21.39681], [1.033464, 1.531559, 23.001775], [1.062334, 1.55675, 30.750482], [1.132435, 1.519447, 38.51051], [3.918612, 1.092439, 23.551038], [3.982602, 1.070948, 31.469205], [4.057236, 1.033925, 39.217282], [3.784965, 1.004818, 0.015851], [1.500969, 4.411753, 23.137264], [1.534105, 4.347598, 30.837394], [1.602228, 4.304219, 38.598212], [4.368428, 3.92045, 23.703136], [4.454374, 3.861795, 31.556116], [4.525008, 3.821254, 39.298051], [4.566393, 3.696236, 0.352723], [0.345014, 0.226258, 25.228221], [0.454921, 0.180529, 33.011777], [0.530246, 0.136661, 40.72751], [2.154725, 2.761627, 25.381916], [2.213572, 2.743474, 33.181146], [2.293163, 2.680476, 40.911653], [1.1878, 1.652429, 27.692299], [1.25485, 1.612513, 35.471318], [1.328487, 1.555695, 43.177301], [3.815841, 1.215179, 26.912351], [3.893826, 1.180049, 34.70084], [3.976511, 1.134749, 42.434924], [1.625929, 4.246377, 27.578042], [1.68786, 4.203891, 35.383354], [1.760139, 4.149327, 43.05349], [4.259727, 3.806444, 26.798127], [4.326836, 3.771426, 34.612875], [4.401335, 3.721138, 42.309895], [5.112581, 5.304124, 21.361412], [5.060984, 5.236804, 29.287934], [5.126765, 5.203411, 37.072418], [5.226039, 5.092957, 44.707948], [3.303758, 2.683391, 29.11822], [3.368114, 2.640465, 36.903048], [3.432581, 2.634032, 44.614144], [5.460874, -0.006275, 23.36334], [5.496854, -0.029227, 31.1533], [5.566338, -0.068651, 38.897675], [2.642773, 2.724256, 23.354799], [2.758354, 2.709273, 31.1533], [2.831095, 2.668424, 38.905114], [2.821245, 2.753109, 0.019366], [5.45567, -0.003651, 27.249663], [5.529343, -0.04653, 35.042096], [5.612704, -0.113218, 42.716167], [2.727409, 2.729873, 27.250115], [2.790843, 2.69197, 35.042096], [2.86853, 2.654235, 42.756743], [2.748211, 5.286746, 25.289552], [2.816753, 5.24267, 33.10453], [2.89066, 5.198775, 40.830382], [5.378658, 2.501616, 25.237391], [5.444838, 2.449189, 33.073748], [5.52768, 2.404571, 40.794829], [2.640873, 0.098249, 21.446965], [2.694078, 0.177568, 29.187488], [2.764932, 0.14127, 36.979664], [2.842331, 0.119673, 44.644849], [5.549687, 2.969517, 29.223268], [0.136848, 2.93475, 37.010444], [0.199171, 2.84915, 44.70093]]}}, "run_times": ["r²SCAN relaxation of a strained layer in the DFT code, 4 runs (20 atoms): 49 to 95 s each on 16 vCPUs (Intel Xeon).", "r²SCAN bands and permittivity of a strained layer in the DFT code, 2 runs (20 atoms): 72 to 161 s each on 16 vCPUs (AMD EPYC, Intel Xeon).", "r²SCAN, HSE06, dielectric-dependent hybrid and spin–orbit levels of a strained layer in the DFT code, 2 runs (20 atoms): 181 to 421 s each on 16 vCPUs (Intel Xeon).", "r²SCAN relaxation of the superlattice (120 atoms): 154 s on 16 vCPUs (AMD EPYC)."]}